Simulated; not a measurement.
{"formula": "Mn2Te3O8", "space_group": "C2/c", "property": "magnetic ground state among collinear orders", "method": {"name": "r²SCAN+U (U = 1.7 eV on Mn)", "program": "dft", "known_error": "On oxides and halides with a U in our tests, it told rightly whether a magnet has a net moment or is an antiferromagnet in 158 of 184, missed measured ordered moments by 0.3 μB on average, and gave an order to 10 of 11 that really have none. Its competing phases and elements may have used one too. Put on one zero, their energies agreed within 0.13 meV per atom in nine of ten, but about one magnetic run in fifty ended in another state."}, "notes": ["The moments are spins alone, and a site's is that within a sphere whose radius is about 0.4 of its atom's shortest bond.", "The values with spin–orbit coupling rest on a further run, with no atom moved and the spins started along c. All the others leave it out.", "In our tests on oxides, the gap in r²SCAN with a U missed measured ones by 0.5 eV on average, and was about as often too wide as too narrow."], "caution": "Some of these results are doubtful; see the notes after them.", "structure": {"cell": {"a": 12.933, "b": 5.411, "c": 11.917, "beta": 97.97}, "sites": [["Mn", "8f", 0.2294, 0.1991, 0.3511], ["Te", "4e", 0, 0.8606, 0.25], ["Te", "8f", 0.1378, 0.1878, 0.0573], ["O", "8f", 0.0762, 0.0756, 0.3528], ["O", "8f", 0.1157, 0.113, 0.6416], ["O", "8f", 0.1967, 0.3598, 0.1874], ["O", "8f", 0.239, 0.4848, 0.9722]], "relaxed_in": "r²SCAN+U (U = 1.7 eV on Mn)", "starting_structure": "a calculated one from the Materials Project"}, "values": {"magnetic_order": "antiferromagnetic", "kind_of_order_is_decided_in_this_method": true, "net_moment_μB_per_formula_unit": 0.0, "site_moments_μB": {"Mn": [4.17, -4.17]}, "with_spin_orbit": {"sizes_of_spin_moments_μB": {"Mn": 4.17}}, "without_it_on_the_same_k_points": {"sizes_of_spin_moments_μB": {"Mn": 4.17}}, "list_of_orders": [{"order": "the ground state's order (spins opposed in all of the Mn–Mn pairs at 3.56 Å, all at 3.71 Å and none at 6.09 Å)", "energy_meV_per_magnetic_atom": -11.4}, {"order": "spins opposed in none of the Mn–Mn pairs at 3.56 Å, all at 3.71 Å and none at 6.09 Å", "energy_meV_per_magnetic_atom": -10.7}, {"order": "spins opposed in all of the Mn–Mn pairs at 3.56 Å, all at 3.71 Å and all at 6.09 Å", "energy_meV_per_magnetic_atom": -9.7}, {"order": "spins opposed in none of the Mn–Mn pairs at 3.56 Å, all at 3.71 Å and all at 6.09 Å", "energy_meV_per_magnetic_atom": -9.0}, {"order": "parallel spins", "energy_meV_per_magnetic_atom": 0}]}, "ground_state": {"method": "r²SCAN+U", "program": "dft", "energy_above_hull_meV_per_atom": 0}, "notes_on_the_results": {"notes": ["By their coarse meshes of k-points, the list's energies can be several meV off.", "Spins are opposed in all of the Mn–Mn pairs at 3.56 Å and in all at 3.71 Å. The spins form alternating (1 0 −2) layers, 2.8 Å apart.", "This is the lowest state found from 11 collinear starts. The list's distances and energies, per Mn, are from rougher runs with fewer k-points, on the structure relaxed from parallel spins. With the full k-points, and relaxed only where that promised a gain, this state lies 11.4 meV per Mn below parallel spins. Relaxing this order promised next to no gain, so its structure is the one to which the parallel start relaxed. The list leaves out further states, from −8.1 up."]}}